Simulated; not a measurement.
{"formula": "CaCrIrO6", "space_group": "P-31c", "property": "magnetocrystalline anisotropy and orbital moments", "method": {"name": "r²SCAN with spin–orbit coupling, in the projected form, by second variation, without the spins' canting", "program": "dft", "known_error": "Our tests hardly cover such a crystal, and so don't give its error. r²SCAN has no unique form for spins that can tilt. On 60 random magnets with small cells, in the DFT code but with older PAW data and coarser k-meshes, the spin–orbit part in its multicollinear form, which we trust less, differed from the projected form's by a median of 21%, and had the other sign for 6."}, "notes": ["With so heavy an element, second variation can be a third off a self-consistent result.", "With 4d and 5d ions we have set three insulators against measurements, whose sizes are uncertain by a factor of two or three. For SrRu₂O₆ and NaOsO₃ r²SCAN gave the measured easy axis, but a smaller size, by up to about five times, or fifteen with canting left out. For (NH₄)₂ReF₆, with rubidium standing in for its ammonium, it gave about twice the size that a powder's susceptibility suggests, and the other sign.", "The anisotropy is for 0 K, and includes the dipolar energy. We haven't tested the orbital moments against measurements.", "The remaining notes are on the crystal's structure and ground state.", "The magnetic orders were compared without spin–orbit coupling, which is strong on Ir, and can change which is lowest.", "r²SCAN can choose the wrong magnetic order, or give one to a crystal that really has none."], "caution": "Some of these results are doubtful; see the notes after them.", "structure": {"cell": {"a": 5.068, "c": 9.948}, "sites": [["Ca", "2b", 0, 0, 0], ["Cr", "2c", "1/3", "2/3", 0.25], ["Ir", "2d", "2/3", "1/3", 0.25], ["O", "12i", -0.0054, 0.3683, 0.6457]], "relaxed_in": "r²SCAN", "starting_structure": "a calculated one from the Alexandria database"}, "values": {"anisotropy_constant_MJ_per_m3": 10.7, "anisotropy_energy_meV_per_magnetic_atom": 3.7, "easy_axis": "[0.10 0 1]", "hard_axis": "[1 0 −0.03]", "direction_is_clear_of_the_known_error": null, "orbital_moments_μB": {"spins along [0.10 0 1]": {"Cr": -0.047, "Ir": -0.005, "O": 0.012}, "spins along [120]": {"Cr": -0.075, "Ir": 0.034, "O": 0.009}}}, "ground_state": {"method": "r²SCAN", "program": "dft", "energy_above_hull_meV_per_atom": 183, "magnetic_order": "antiferromagnetic"}, "notes_on_the_results": {"notes": ["In the calculated order, spins are opposed in 2/3 of the Cr–Ir pairs at 2.93 Å. The real crystal's pattern can be another.", "These values may be far off, even in sign, since it is an insulator whose Cr has 1 of one spin's d orbitals, and none of the other's, over 80% full.", "Spin–orbit coupling is added to the collinear state by second variation. In r²SCAN the spin moments within atomic spheres are Cr ±1.58; Ir ±0.89; O ±0.23, ±0.19 and ±0.05 μB. The magnetic atoms are taken to be those of Cr and Ir. Without spin–orbit coupling, and on a rough k-mesh, the gap is about 0.2 eV.", "The easiest direction comes out as [0.10 0 1]. Spins along [120] cost 3.70 meV per magnetic atom more, and along [1 0 −0.03], the hardest, 7.40. The barrier between the first two is K = 10.73 MJ/m³, to within about 0.05 from the k-points and their smearing. The order has less symmetry than the crystal, and this is for the domain whose spins are reversed by the shortest step along [110] and kept by that along a.", "In meV per magnetic atom, the energy along [120] less that along [0.10 0 1] is made of +3.70 from spin–orbit coupling in second variation and +0.00 from the dipolar fields between the atoms (without a sample's shape). Half the change in each element's spin–orbit energy is Ca +0.00, Cr −0.10, Ir +3.50, O +0.06. That splits what two elements cause together equally between them, and would add up to the first part if second order were exact.", "Orbital moments are means over a site's atoms, projected on orthogonalised (Löwdin) atomic orbitals, in second variation, and positive where parallel to the atom's spin.", "The dipolar part is summed over the spin density of the run without spin–orbit coupling. It leaves out each atom's field on itself, taking an atom to be all the points that lie nearest to it.", "In its projected form, r²SCAN sees the spin density only along the direction that is being tested, so a tilt of the spins away from that direction has no exchange field. Symmetry lets the spins cant when they lie along some of these directions. The projected form leaves out the energy of that canting, which can exceed the whole anisotropy, and reverse its sign. Second variation in the multicollinear form, which includes canting but can also give an ion a false anisotropy, above all one of spin ½, would make the whole energy along [120] less that along [0.10 0 1] +4.66 meV per magnetic atom, in place of +3.70.", "The finest k-mesh has 360 points, with a smearing of 0.05 eV. The directions are compared by their free energies at that smearing. The PAW data and the cutoff, of 627 eV, are the defaults of the DFT code.", "The remaining notes are on the crystal's structure and ground state.", "In its magnetic order, a distortion strains the crystal by up to 1.1% and shifts atoms by up to 0.04 Å, which is averaged out in the structure that is given.", "The ground state's band edges weren't searched for again with spin–orbit coupling, so its gap with that may be too wide.", "Without a U, the gap in r²SCAN of a compound with moments on an open d shell can be several times too narrow."]}, "run_times": {"this_property": ["r²SCAN single point (36 atoms, 45 k-points, spin-polarised): 28 s on 8 vCPUs (Intel Xeon).", "NumPy and SciPy, dipolar sum over the spin density: 19 s on 8 vCPUs (Intel Xeon).", "r²SCAN single point with force-theorem magnetic anisotropy, continued from the converged state, 2 runs (36 atoms, 45 k-points, 360-point k-mesh for the non-self-consistent bands, spin-polarised): 7.3 to 8.7 min each on 8 vCPUs (Intel Xeon).", "Together these used 2.2 vCPU-hours."]}}